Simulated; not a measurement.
{"property": "core-level binding energies and their shifts (XPS)", "surface": "Si(100)-(2×1), with one Cl on each dimer atom", "species": "RuO4 (ruthenium tetroxide), after a reaction on the surface. It is split into Ru (bonded to the surface's Si) and 4 × O (bonded to the surface's Si). Within the adsorbate 4 Ru–O bonds opened. Within the slab 2 Si–Si bonds opened.", "structure_from": "r²SCAN+rVV10 in our DFT code relaxed it, after a search with a learned potential. That search was for the whole adsorbate and met this product on the way, so other products may lie lower, and the barrier to it wasn't calculated. In that functional it lies at -7.26 eV from the clean slab and the free adsorbate.", "series": ["Core levels of the products of the adsorption of compounds of Ru on Si(100)-(2×1), with one Cl on each dimer atom, changing the ligands", "Core levels of the products of the adsorption of RuO4 on the Cl-ended (100) faces of Si and Ge, changing the share of Ge", "Core levels of the products of the adsorption of RuO4 on Si(100), changing how the surface is ended"], "slab": "The slab was cut from the bulk crystal, with 7 atomic layers and an H-capped back. The lowest 2 layers and their H are held. Here its cell has 56 Si, 16 H, 8 Cl, Ru and 4 O in all, on 1.18 nm², which makes 0.85 of the added species per nm².", "definition": "A binding energy is the energy that takes one electron out of that atom's core shell, with the other electrons relaxed and the nuclei held, as in the main line of an X-ray photoelectron spectrum (XPS). It counts from the clean face's vacuum level, with the substrate's own lines held where they are on the clean face, as spectra are aligned in practice. A measured spectrum counts from the sample's Fermi level, and so lies several eV lower, so it's the distances between the lines here, the substrate's included, that compare with one. A shift is this line less the other, so that a positive one is a higher binding energy. Its initial-state part is the change in the depth of the shell's Kohn–Sham level without a hole, and its final-state part is the rest, which is negative where the hole is better screened. Satellites, multiplets and vibrations are left out.", "method": "Plane-wave PAW DFT in VASP 6.6.1, in r²SCAN, HSE06 and PBEsol, all on that one structure, with a cutoff of 450 eV, real-space projectors, Gaussian smearing of 0.05 eV, a shifted 2×2 mesh, and the Coulomb kernel cut off across the vacuum. The PAW files are Si_GW, H, Cl_GW, Ru and O. Each energy is the difference of two self-consistent total energies, with and without the hole (ΔSCF). The hole is spherical and has no spin, and the rest of the core is frozen. The runs have no spin. The electron leaves the slab. Our own classical correction turns the thin slab, with a hole in every cell, into a thick solid with one hole. It treats the hole as a charge in a layered dielectric (after Komsa and Pasquarello, Phys. Rev. Lett. 110, 095505, 2013), whose permittivity is the slab's own answer to a field in r²SCAN. With a hole the bands' fillings are held, with few or no empty bands, so VASP's warnings of too few bands and of their order are expected. The energy is minimised until a step gains under 3 meV, or for at most 16 steps (twice, if those still gain over 30), in PBEsol from the ground state's orbitals, and then in each other functional from the last one's. That aims at the state which grows out of the ground state, though where the hole pulls an empty level down, electrons can drift into it. HSE06 took one point of that mesh, plus r²SCAN's change from there to the whole mesh. Charges are Bader's, from critic2, and count the hole's own. They're only a rough guide to a shift, since a hole makes its atom's basin swell, and the border between two atoms of one element moves easily. So a species' gain of Bader electrons overstates what the hole draws from the slab, most of all where its atom is bonded to the surface. A bond here is a distance within about 0.4 Å of the sum of two covalent radii.", "scale": "The calculation gives only differences, so each functional is made to match one measured line of each element, which no shift depends on: Ru 3d5/2 at 280 eV from the Fermi level in ruthenium (as given by the X-Ray Data Booklet), with HSE06 made to match r²SCAN on RuCp2 gas instead; O 1s at 539.9 eV in H2O gas (as given by Ozaki et al., 2016); Si 2p3/2 at 107.1 eV in SiH4 gas (our estimate from the 107.3 eV that Ozaki et al., 2016 give for Si 2p, which we take for the doublet's centre). ", "known_errors": "Our lab check was on bare and ended faces of Si, Ge, diamond and SiC, small organic molecules on Si and Ge, and bare III–V faces. r²SCAN missed 31 measured shifts between two lines of one element in one sample by 0.12 eV on average, or 25% of their mean size (HSE06 by 0.12 eV and PBEsol by 0.14 eV), and by 0.6 at most, and had the right sign in 24 of the 25 of 0.2 eV or more. It missed 6 distances between lines of unlike elements by 0.17 eV on average, or 0.06% (HSE06 by 0.16 eV and PBEsol by 0.24 eV), and by 0.3 at most. In a change of those from one species or surface to another it missed by 0.23 eV, or 25% of the changes' mean size. That met our own marks. It had no case like this one, with such a species on this sort of substrate, so these values' errors may be larger. A transition metal's own line in a compound is less sure: r²SCAN missed 6 measured shifts of Ti, Cr, Fe and Co between gases by 0.45 eV on average, or 18% (HSE06 by 0.30 eV). The scale of Ru is set in a metallic crystal, and carries over to other materials less well. On such scales r²SCAN's binding energies of gases were off from measurements by -0.1 to +0.1 eV for Sn, -1.2 to -0.3 eV for Ti, -1.1 to -0.3 eV for Cr, +0.3 to +0.4 eV for Fe and +0.2 to +0.9 eV for Co (at most 0.3%), and no other element was tested. A distance between such a line and another element's has that error too, and shifts between like compounds should be surer. On the molecules by which we chose the PAW files, r²SCAN's shifts differed on average from those of all-electron PySCF, whose whole core relaxes, by 0.34 eV for Ru (5%; 3 molecules; 0.07 eV in the final-state part alone), 0.03 eV for O (2%; 8 molecules; 0.05 eV in the final-state part alone) and 0.18 eV for Si (7%; 6 molecules; 0.11 eV in the final-state part alone). In tests on a few insulators and semiconductors, a line moved by 0.03 eV on average and 0.16 at most with the holes twice as far apart, at the same coverage (21 holes, in PBEsol); by 0.03 eV on average and 0.10 at most with a thicker slab (9 holes, in PBEsol); by 0.01 eV on average and 0.08 at most with a finer k-mesh (15 holes, in PBEsol); by 0.03 eV on average and 0.13 at most with a cutoff of 600 eV and exact projectors (9 holes, in r²SCAN). No shift of a surface species from a free molecule was checked against measurements, and such a one also has the error of the face's vacuum level. The lines are for this coverage, and include the field of the species in the other cells. In three PBEsol tests outside metals, a quarter of the coverage moved a line by 0.14 to 0.37 eV, or 14 to 27% of the species' change to the vacuum level. A line also depends on its structure: bonds 0.02 Å shorter moved one molecule's Hf 4f by 0.22 eV.", "substrate": {"about": "Its own lines are of a hole on one atom near the clean slab's middle, which is only 6 Å under its outermost atoms, moved by their initial-state shifts to the mean of that element's atoms there.", "binding_energy_eV": {"Si 2p3/2": {"r²SCAN": 104.93, "HSE06": 105.07, "PBEsol": 105.01}}, "standard_deviation_of_those_atoms'_levels_in_r²SCAN_eV": {"Si": 0.14}, "electronic_permittivity_in_the_slab's_middle_in_r²SCAN": 12.3, "change_of_the_vacuum_level_from_the_clean_face's_in_r²SCAN_eV": -0.38}, "lines": [{"line": "Ru 3d5/2", "atom": "Ru1", "which_is": "Ru in O4Ru, bonded to 4 O, and to Si of the surface", "atoms_like_it_with_itself": 1, "bond_lengths_ang": {"O": [2.17, 2.17, 2.26, 2.26], "surface Si": [2.42]}, "height_over_the_clean_face's_outermost_heavy_atom_ang": -2.1, "doubt": "Its energy was slow to settle, probably as electrons drifted into a level that the hole pulls down. So every functional's value may include some or all of that transfer, and a measured line may be split, or lie higher. ", "binding_energy_eV": {"r²SCAN": 284.52, "HSE06": 284.38, "PBEsol": 284.38}, "shifts": [{"from": "free RuO4's Ru bonded to 4 O", "eV": {"r²SCAN": -11.13, "HSE06": -11.83, "PBEsol": -10.46}, "initial-state_part_in_r²SCAN_eV": -7.66, "final-state_part_in_r²SCAN_eV": -3.47}], "in_r²SCAN": {"bader_charge_without_and_with_the_hole_e": [0.35, 0.34], "species'_gain_of_bader_electrons_with_the_hole": 0.84, "correction_for_the_hole's_images_already_included_eV": 2.37}}, {"line": "O 1s", "atom": "O2", "which_is": "O in O4Ru, bonded to Ru, and to 2 Si of the surface", "atoms_like_it_with_itself": 2, "bond_lengths_ang": {"Ru": [2.26], "surface Si": [1.65, 1.72]}, "height_over_the_clean_face's_outermost_heavy_atom_ang": -1.6, "doubt": "Its energy was slow to settle, probably as electrons drifted into a level that the hole pulls down. So every functional's value may include some or all of that transfer, and a measured line may be split, or lie higher. ", "binding_energy_eV": {"r²SCAN": 537.39, "HSE06": 537.35, "PBEsol": 537.4}, "shifts": [{"from": "free RuO4's O bonded to Ru", "eV": {"r²SCAN": -1.93, "HSE06": -2.03, "PBEsol": -2.01}, "initial-state_part_in_r²SCAN_eV": -0.49, "final-state_part_in_r²SCAN_eV": -1.44}], "in_r²SCAN": {"bader_charge_without_and_with_the_hole_e": [-1.58, -0.97], "species'_gain_of_bader_electrons_with_the_hole": 0.44, "correction_for_the_hole's_images_already_included_eV": 2.45}}, {"line": "O 1s", "atom": "O3", "which_is": "O in O4Ru, bonded to Ru, and to 2 Si of the surface", "atoms_like_it_with_itself": 2, "bond_lengths_ang": {"Ru": [2.17], "surface Si": [1.67, 1.68]}, "height_over_the_clean_face's_outermost_heavy_atom_ang": -2.2, "binding_energy_eV": {"r²SCAN": 537.85, "HSE06": 537.78, "PBEsol": 537.85}, "shifts": [{"from": "free RuO4's O bonded to Ru", "eV": {"r²SCAN": -1.46, "HSE06": -1.6, "PBEsol": -1.56}, "initial-state_part_in_r²SCAN_eV": -0.13, "final-state_part_in_r²SCAN_eV": -1.33}], "in_r²SCAN": {"bader_charge_without_and_with_the_hole_e": [-1.58, -0.97], "species'_gain_of_bader_electrons_with_the_hole": 0.44, "correction_for_the_hole's_images_already_included_eV": 2.44}}, {"line": "Si 2p3/2", "atom": "Si4", "which_is": "surface Si bonded to Cl and Si, and to 2 O of the species", "atoms_like_it_with_itself": 2, "bond_lengths_ang": {"Cl": [2.02], "Si": [2.4], "species O": [1.65, 1.67]}, "height_over_the_clean_face's_outermost_heavy_atom_ang": -1.3, "binding_energy_eV": {"r²SCAN": 107.87, "HSE06": 107.96, "PBEsol": 107.66}, "shifts": [{"from": "the substrate's own line", "eV": {"r²SCAN": 2.95, "HSE06": 2.89, "PBEsol": 2.65}, "initial-state_part_in_r²SCAN_eV": 2.02, "final-state_part_in_r²SCAN_eV": 0.93}], "in_r²SCAN": {"bader_charge_without_and_with_the_hole_e": [2.1, 1.83], "correction_for_the_hole's_images_already_included_eV": 2.52}}, {"line": "Si 2p3/2", "atom": "Si5", "which_is": "surface Si bonded to 4 Si, and to Ru of the species", "atoms_like_it_with_itself": 1, "bond_lengths_ang": {"Si": [2.31, 2.31, 2.4, 2.48], "species Ru": [2.42]}, "height_over_the_clean_face's_outermost_heavy_atom_ang": -4.2, "binding_energy_eV": {"r²SCAN": 104.87, "HSE06": 105.03, "PBEsol": 104.94}, "shifts": [{"from": "the substrate's own line", "eV": {"r²SCAN": -0.05, "HSE06": -0.04, "PBEsol": -0.06}, "initial-state_part_in_r²SCAN_eV": -0.09, "final-state_part_in_r²SCAN_eV": 0.04}], "in_r²SCAN": {"bader_charge_without_and_with_the_hole_e": [0.68, -1.19], "correction_for_the_hole's_images_already_included_eV": 2.37}}, {"line": "Si 2p3/2", "atom": "Si6", "which_is": "surface Si bonded to 3 Si, and to O of the species", "atoms_like_it_with_itself": 4, "bond_lengths_ang": {"Si": [2.31, 2.32, 2.37], "species O": [1.72]}, "height_over_the_clean_face's_outermost_heavy_atom_ang": -3.1, "binding_energy_eV": {"r²SCAN": 105.59, "HSE06": 105.72, "PBEsol": 105.61}, "shifts": [{"from": "the substrate's own line", "eV": {"r²SCAN": 0.66, "HSE06": 0.65, "PBEsol": 0.6}, "initial-state_part_in_r²SCAN_eV": 0.48, "final-state_part_in_r²SCAN_eV": 0.18}], "in_r²SCAN": {"bader_charge_without_and_with_the_hole_e": [0.56, -0.43], "range_of_the_like_atoms'_initial-state_shifts_from_this_one_eV": [0.0, 0.11], "correction_for_the_hole's_images_already_included_eV": 2.39}}], "agreement_of_the_functionals": {"shifts_whose_sign_they_agree_on": 5, "shifts_whose_sign_they_disagree_on": 0, "other_shifts_within_0.1_eV_of_zero_in_one_or_more": 1, "their_mean_span": "0.33 eV, or 11% of the shifts' mean size"}, "clean_face's_top_atoms'_binding_energies_in_r²SCAN_eV": ["Si bonded to Cl and 3 Si, 1.9 Å deep: 105.80", "Si bonded to 4 Si, 3.2 Å deep: 104.85"], "structure": {"about": "In Å, with z along the outward normal. The atoms with lines are numbered, and the rest of the species and the slab's nearest atoms follow.", "cell_ang": [[10.872, 0.0, 0.0], [0.0, 10.872, 0.0], [0.0, 0.0, 22.0]], "atoms": ["Ru1 0.00 0.00 0.00", "O2 0.66 -2.08 0.56", "O3 -0.32 2.14 -0.09", "Si4 -1.70 2.24 0.84", "Si5 -0.94 -0.93 -2.03", "Si6 0.07 -2.70 -0.93", "O -2.08 0.66 0.56", "O 2.14 -0.32 -0.09", "Si 2.24 -1.70 0.85", "Si 3.17 0.46 -1.18", "Si 0.46 3.17 -1.18", "Si -2.71 0.07 -0.93", "Cl -1.20 2.42 2.79", "Si -0.69 -4.56 0.24", "Si 1.64 -3.70 -2.41", "Si 0.30 0.30 -3.67", "Si -3.37 3.86 0.28", "Si -2.31 -2.31 -3.57", "Si -4.56 -0.69 0.24", "Cl 2.42 -1.19 2.79", "Cl -1.16 -4.05 2.18", "Cl -4.05 -1.16 2.18", "Si 1.22 4.87 0.20", "Si 4.87 1.22 0.20", "Si 1.74 1.74 -2.48", "Si -1.05 4.36 -2.51", "Si 4.36 -1.05 -2.51", "Si 3.86 -3.37 0.28", "Cl -4.00 4.51 2.13", "Si -3.70 1.64 -2.41"]}, "run_times": ["the ground state of a slab in VASP, in PBEsol and then r²SCAN, with its answer to a field (85 atoms): 452 s on 16 vCPUs (AMD EPYC).", "the ground state of a slab in VASP, in PBEsol and then r²SCAN and then HSE06 (85 atoms): 658 s on 16 vCPUs (AMD EPYC).", "a core hole of a slab in VASP, in PBEsol and then r²SCAN, 6 runs (85 atoms): 225 to 366 s each on 16 vCPUs (AMD EPYC, Intel Xeon).", "a core hole of a slab in VASP, in PBEsol and then r²SCAN and then HSE06, 6 runs (85 atoms): 316 to 734 s each on 16 vCPUs (AMD EPYC, Intel Xeon)."]}